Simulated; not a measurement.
{"formula": "BaCuB2O5", "space_group": "C2", "property": "relaxed structure and ground state", "method": {"name": "revPBE", "program": "dft", "in_general": "The crystal is relaxed with density functional theory in a plane-wave PAW code, using revPBE, a GGA functional, with spin. DFT starts from a learned potential's guess (PET-MAD or PET-OMat) where that lies near the starting structure, and from the starting structure too where the guess goes far. A few collinear magnetic orders are tried wherever a moment survives, and the relaxation keeps the starting symmetry unless such an order lowers it. All this is at 0 K, for perfectly ordered crystals, without zero-point energy, spin–orbit coupling, a Hubbard U or long-range dispersion forces."}, "structure": {"cell": {"a": 6.532, "b": 9.331, "c": 4.233, "beta": 96.85}, "sites": [["Ba", "2a", 0, 0, 0], ["Cu", "2b", 0, 0.5874, 0.5], ["B", "4c", 0.1793, 0.3044, 0.4076], ["O", "2b", 0, 0.2362, 0.5], ["O", "4c", 0.19, 0.7238, 0.7484], ["O", "4c", 0.2197, 0.447, 0.4702]], "relaxed_in": "revPBE", "starting_structure": "a measured one from the Crystallography Open Database", "before_relaxation": {"space_group": "C2", "cell": {"a": 6.485, "b": 9.165, "c": 3.971, "beta": 96.14}, "sites": [["Ba", "2a", 0, 0, 0], ["Cu", "2b", 0, 0.5898, 0.5], ["B", "4c", 0.1792, 0.3087, 0.4], ["O", "2b", 0, 0.238, 0.5], ["O", "4c", 0.1868, 0.7279, 0.757], ["O", "4c", 0.2137, 0.4529, 0.465]]}}, "values": {"volume_Å3_per_atom": 14.23, "density_g_per_cm3": 3.92, "formation_energy_eV_per_atom": -2.089, "band_gap_eV": 0.85, "least_direct_gap_eV": 1.02, "magnetic_order": "antiferromagnetic", "net_spin_moment_μB_per_formula_unit": 0.0, "largest_atomic_spin_moment_μB": 0.6}, "measured": ["Measured at an unlisted temperature: a = 6.485 Å, b = 9.165 Å, c = 3.971 Å and β = 96.14° (Smith and Keszler, Journal of Solid State Chemistry, 1997; COD 1510883). The relaxed volume is 9.2% larger. In the measured cell, the relaxed fractional coordinates put every atom within 0.05 Å of its measured place."], "notes_on_the_results": {"notes": ["Relaxed BaCuB₂O₅: space group C2, 9 atoms in the primitive cell, 14.23 Å³ per atom, 3.92 g/cm³", "Neighbours: Ba has 10 O at 2.77 to 3.10 Å. Cu has 4 O (2 at 1.96 and 2 at 1.99 Å) [CuO₄, with angles of 93, 96, 100 and 144°]. B has 3 O (1 at 1.37, 1 at 1.38 and 1 at 1.43 Å). O1 has 2 B at 1.43 Å (127° apart) and 2 Ba at 3.06 Å. O2 has 1 B at 1.37 Å, 1 Cu at 1.99 Å (B–O–Cu 119°) and 2 Ba at 3.01 and 3.10 Å. O3 has 1 B at 1.38 Å, 1 Cu at 1.96 Å (B–O–Cu 122°) and 2 Ba at 2.77 and 2.90 Å. The shortest Ba–B distance is 3.40 Å and Ba–Cu 3.76 Å.", "Formation energy: −2.089 eV per atom, from bcc Ba (space group Im-3m), fcc Cu (space group Fm-3m), α-rhombohedral B (space group R-3m) and O₂ molecules.", "Magnetism: undecided, since the lowest states are too close to rank with confidence. One has a net moment of 1.0 μB per formula unit, and the results here are for another, which is antiferromagnetic, with no net moment. Spins are opposed in all of the Cu–Cu pairs at 4.23 Å and in none at 5.70 Å. The spins form alternating (001) layers, 4.2 Å apart. The moments within atomic spheres, whose radii are about 0.4 of each atom's shortest bond and so grow with it, are Cu ±0.60, O2 ±0.06, O3 ±0.07 μB.", "This is the lowest state found from eight collinear starts. On the structure relaxed from parallel spins, rougher runs with fewer k-points give the states these energies in meV per Cu, by the share of Cu–Cu pairs that are opposed: this order (all at 4.23 Å and none at 5.70 Å), −0.5; parallel, 0; all at 4.23 Å and half at 5.70 Å, +1.2; half at 4.23 Å and half at 5.70 Å, +1.4. With the full k-points, and relaxed only where that promised a gain, this state lies 0.5 meV per Cu below parallel spins. Relaxing this order promised next to no gain, so its structure is the one to which the parallel start relaxed. In the rougher runs, an opposed order at +1.2 meV per Cu has a gap in revPBE that is 0.07 eV wider than parallel spins'. The list leaves out further states, from +1.5 up.", "Band gap (revPBE): 0.85 eV, indirect. The least direct gap is 1.02 eV. That is in the zone of the magnetic cell, which is twice as large as the crystal's primitive cell and folds its bands."]}, "run_times": {"this_calculation": ["revPBE single point, 14 runs: from 6 s (9 atoms, 96 k-points, light settings) to 86 s (9 atoms, 320 k-points, spin-polarised) on 4 vCPUs (Intel Xeon), summing to 9.2 min.", "revPBE single point, 2 runs (spin-polarised): 10 s (36 atoms, 32 k-points, light settings) and 13 s (18 atoms, 160 k-points) on 16 vCPUs (AMD EPYC).", "revPBE relaxation (9 atoms, 175 k-points, spin-polarised, 9 steps): 31 s on 16 vCPUs (AMD EPYC).", "revPBE single point with band energies, 2 runs (18 atoms, 160 k-points, spin-polarised): 24 s (bands at 32 k-points) and 32 s (bands at 145 k-points) on 16 vCPUs.", "Together these used 66 vCPU-minutes."]}}